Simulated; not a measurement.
{"title": "PH₂C(CH₃)₃(g) → PHC(CH₃)₃* + H*, at two bonded surface atoms (bare Si and bare Si) on otherwise H-covered Si(110)", "sort": "dissociative adsorption", "process": "epitaxy on Si from the vapour, or its doping, pretreatment or contamination", "equation": "PH₂C(CH₃)₃(g) → PHC(CH₃)₃* + H*", "surface": "H-covered Si(110): unreconstructed. Each dangling bond bears H, except at the reacting site. The site is two bonded surface atoms (Si and Si), which are bare. What it costs to uncover a site isn't counted. In the equation, * marks a group on the surface.", "molecules": ["tert-butylphosphine"], "series": [{"series": "dissociative adsorption, as the reaction changes (crystal: Si; face: (110); cover of the other sites: H; at two bonded surface atoms (bare Si and bare Si))", "what_changes": "the reaction", "here": "PH₂C(CH₃)₃(g) → PHC(CH₃)₃* + H*"}, {"series": "dissociative adsorption, as the face changes (reaction: PH₂C(CH₃)₃(g) → PHC(CH₃)₃* + H*; crystal: Si; cover of the other sites: H)", "what_changes": "the face", "here": "(110), at two bonded surface atoms (bare Si and bare Si)"}, {"series": "dissociative adsorption, as the crystal changes (reaction: PH₂C(CH₃)₃(g) → PHC(CH₃)₃* + H*; face: (110); cover of the other sites: H; site: two bonded surface atoms)", "what_changes": "the crystal", "here": "Si, at two bonded surface atoms (bare Si and bare Si)"}], "method": {"slab": "The slab has 5 atomic layers, and was built at the bulk's r²SCAN+rVV10 lattice constants. Its lowest layer is held, as is the underside's ending of H. The top's reconstruction and cover were chosen, and weren't tested against others. For this record DFT relaxed all but the 24 held atoms of the slab's 82 (Si₆₀H₂₂), in a periodic cell of 11.53 by 10.87 Å at 90° (1.25 nm²) that is 27.5 Å high.", "dft": "Plane-wave PAW DFT in our DFT code, with a cutoff of 510 eV (around which the plane waves fade out), a 2×2 mesh of k-points shifted from Γ by 0.5 and 0.5 of a step, Gaussian smearing of 0.02 eV and a dipole correction. Each gas is one molecule in a box, at the same cutoff. Structures were converged on r²SCAN+rVV10's own forces, to 0.03 eV/Å unless a doubt says otherwise, by our optimiser, in which a learned potential only chooses the next point. Each energy is then a single point with a search for lower electronic states, magnetic ones included. The values in HSE06-D3(BJ), rev-vdW-DF2 and RPBE are such single points on r²SCAN+rVV10's structures, and not those methods' own minima or saddles. RPBE has no dispersion term, so can put a state that dispersion binds, as it does a large adsorbed molecule, far too high.", "search": "Paths were searched with the potential PET-MAD (PET-MAD-S 1.6, learned from r²SCAN without spin), with D3(BJ) added. From 2 choices of reacting atoms it relaxed 112 poses with the bonds half made, tried to climb from 16 of them to saddles, and drove the bonds from 10 other starts, and found 25 paths, repeats included. 3 of the lowest paths were then tried in DFT. The record gives one that runs downhill from the gas if there is one, and otherwise the lowest, preferring those without side reactions. Each saddle has a negative curvature in DFT, and was followed down on both sides. A lower path, or another reaction altogether, may exist. Any barrier between the gas and the path's start wasn't searched for in DFT.", "clusters": "A value “on a cluster” is the slab's in HSE06-D3(BJ), plus the named method's less HSE06-D3(BJ)'s on C4H23PSi6, which is cut from each structure around the reacting atoms, with H on its 10 cut bonds. A gas is its own cluster. Those runs are our DFT code's, all-electron and scalar-relativistic, with the functionals in x2c-TZVPPall with added diffuse functions, and with no counterpoise correction. CCSD(T) is on restricted Hartree–Fock orbitals, with a frozen core and frozen natural orbitals, in x2c-TZVPPall, and MP2 adds the step to x2c-QZVPPall with diffuse functions, without extrapolating. Whatever the cluster leaves out, such as most of a molecule's binding by dispersion, stays the hybrid's. As a test of the cut, the change from r²SCAN+rVV10 to HSE06-D3(BJ) in the barrier differs by 0.06 eV between cluster and slab, or 8% of that value.", "zero_point_terms": "They are harmonic, from the vibrations of 12 atoms at and around the reacting bonds, with all the others held. Each is for r²SCAN+rVV10's own states, and needn't suit a method whose value is between others. None is given for a value whose free molecule isn't wholly among those atoms.", "warnings": "The optimiser's points go through the program's interface for dynamics, which can warn of a trajectory's energy whenever the search jumps to an unrelated structure. A real change of electronic state at a given structure shows against its single point, and is then listed as a doubt."}, "known_errors": ["This sort of step missed our check against measurements. Against 3 measured activation energies of hydrides' and HCl's sticking on Si(001) and Ge(001), with zero-point terms added and the lowest of our mechanisms for each, r²SCAN+rVV10 was off by 0.33 eV on average (98% of their mean size), and too low in each. On the same structures the error was 0.26 eV (77%) in HSE06-D3(BJ), 0.21 eV (62%) in rev-vdW-DF2, 0.19 eV (57%) in RPBE. An apparent activation energy of sticking is only a rough measure of the saddle's energy from the gas.", "In 94 random steps of this kind, a second search with two to four times the tries found a path more than 0.1 eV lower, or one with no barrier, in 6, where barriers averaged 1.0 eV. Six slower ones hadn't ended, and neither search can find a mechanism that wasn't among its routes.", "On our structures, mostly of non-metals, VASP's single points repeated 133 of r²SCAN+rVV10's barriers to 0.008 eV on average (1% of their mean size), and 159 reaction energies to 0.012 eV (1%). A finer k-mesh moved such values by under 0.01 eV on average (under 1%), and by 0.17 eV at most.", "Energies are electronic ones, extrapolated to no smearing, with no zero-point, thermal or entropy terms and no spin–orbit coupling. They hold for this slab and coverage, and the slab's size wasn't varied for this case."], "reacting_bonds": {"site_and_mechanism": "PHC(CH₃)₃ goes to a surface Si atom and H to the other", "bonds_to_form": ["P83–Si2", "H97–Si5"], "bonds_to_break": ["P83–H97"]}, "outcome": "One saddle was found on the path.", "values": [{"quantity": "barrier", "definition": "The energy of the saddle less that of the adsorbed complex. The path itself starts 0.25 eV above the latter, and no barrier between those two was calculated.", "eV": {"r²SCAN+rVV10": 0.72, "CCSD(T) on a cluster": 0.95, "HSE06-D3(BJ)": 0.86, "rev-vdW-DF2": 0.7, "RPBE": 0.61, "ωB97M-V on a cluster": 1.09}, "agreement": "The slab's 3 methods with dispersion span 0.16 eV, or 22% of r²SCAN+rVV10's value.", "zero_point_term_to_add_eV": {"r²SCAN+rVV10": -0.11}}, {"quantity": "saddle's energy from the gas", "definition": "The energy of the saddle less that of the reactants apart. It's negative where the saddle lies below the gas's level.", "eV": {"r²SCAN+rVV10": -0.85, "CCSD(T) on a cluster": -0.6, "HSE06-D3(BJ)": -0.9, "rev-vdW-DF2": -0.7, "RPBE": 0.09, "ωB97M-V on a cluster": -0.5}, "agreement": "The slab's 3 methods with dispersion agree on the sign, and span 0.20 eV, or 24% of r²SCAN+rVV10's value. RPBE, without dispersion, has the opposite sign to r²SCAN+rVV10."}, {"quantity": "reverse barrier", "definition": "The energy of the saddle less that of the path's end.", "eV": {"r²SCAN+rVV10": 1.34, "CCSD(T) on a cluster": 1.59, "HSE06-D3(BJ)": 1.36, "rev-vdW-DF2": 1.28, "RPBE": 1.25, "ωB97M-V on a cluster": 1.67}, "agreement": "The slab's 3 methods with dispersion span 0.08 eV, or 6% of r²SCAN+rVV10's value.", "zero_point_term_to_add_eV": {"r²SCAN+rVV10": -0.06}}, {"quantity": "adsorption energy", "definition": "The energy of the adsorbed complex less that of the reactants apart. It's negative where the gas binds, before it reacts. Only places near the reacting sites were searched.", "eV": {"r²SCAN+rVV10": -1.57, "CCSD(T) on a cluster": -1.55, "HSE06-D3(BJ)": -1.77, "rev-vdW-DF2": -1.4, "RPBE": -0.52, "ωB97M-V on a cluster": -1.59}, "agreement": "The slab's 3 methods with dispersion agree on the sign, and span 0.37 eV, or 24% of r²SCAN+rVV10's value. RPBE, without dispersion, has the same sign as r²SCAN+rVV10."}, {"quantity": "reaction energy", "definition": "The energy of the path's end less that of the reactants apart. It's negative where the step releases energy. The product is the minimum in which this path ends, and may not be the lowest.", "eV": {"r²SCAN+rVV10": -2.19, "CCSD(T) on a cluster": -2.19, "HSE06-D3(BJ)": -2.26, "rev-vdW-DF2": -1.97, "RPBE": -1.16, "ωB97M-V on a cluster": -2.17}, "agreement": "The slab's 3 methods with dispersion agree on the sign, and span 0.29 eV, or 13% of r²SCAN+rVV10's value. RPBE, without dispersion, has the same sign as r²SCAN+rVV10."}, {"quantity": "reaction energy to the lowest product found", "definition": "The same equation's energy, to the lowest product of a separate search over sites and conformers, which a learned potential proposed and DFT relaxed. No path to that product was calculated. This case's series take this value. Its route or site, before it relaxed: PHC(CH₃)₃ goes to a surface Si atom and H to the other. In it Si2 is bonded to P83, Si5, Si4 and Si14; Si5 is bonded to H97, Si17, Si2 and Si3; P83 is bonded to H98, C84 and Si2; H97 is bonded to Si5.", "eV": {"r²SCAN+rVV10": -2.55, "HSE06-D3(BJ)": -2.66, "rev-vdW-DF2": -2.33, "RPBE": -1.48}, "agreement": "The slab's 3 methods with dispersion agree on the sign, and span 0.33 eV, or 13% of r²SCAN+rVV10's value. RPBE, without dispersion, has the same sign as r²SCAN+rVV10."}], "rate_constants": {"about": "log₁₀ of rates in s⁻¹ over one saddle at one site, by harmonic transition-state theory. Each takes its method's energies, and r²SCAN+rVV10's quantum vibrations of the atoms that the zero-point terms cover, with those under 50 cm⁻¹ raised to that. The spread is that of the methods with dispersion. It isn't the whole error, since tunnelling, other paths, anharmonic motion and the other atoms' entropy are left out. None is given where a barrier is too low for the theory, or from a molecule that the method binds by under 3kT. They haven't been checked against measurements, and aren't rates of growth or etching.", "tables": [{"of": "From the adsorbed complex over the saddle. The molecule can desorb instead, so this doesn't rank gases by how readily they react.", "rates": [{"celsius": 400, "log10_per_second": {"r²SCAN+rVV10": 8.4, "CCSD(T) on a cluster": 6.6, "HSE06-D3(BJ)": 7.3, "rev-vdW-DF2": 8.5, "RPBE": 9.2, "ωB97M-V on a cluster": 5.6}, "spread_in_decades": 2.9}, {"celsius": 600, "log10_per_second": {"r²SCAN+rVV10": 9.5, "CCSD(T) on a cluster": 8.1, "HSE06-D3(BJ)": 8.7, "rev-vdW-DF2": 9.6, "RPBE": 10.1, "ωB97M-V on a cluster": 7.3}, "spread_in_decades": 2.3}, {"celsius": 800, "log10_per_second": {"r²SCAN+rVV10": 10.2, "CCSD(T) on a cluster": 9.1, "HSE06-D3(BJ)": 9.5, "rev-vdW-DF2": 10.3, "RPBE": 10.7, "ωB97M-V on a cluster": 8.4}, "spread_in_decades": 1.9}, {"celsius": 1000, "log10_per_second": {"r²SCAN+rVV10": 10.7, "CCSD(T) on a cluster": 9.8, "HSE06-D3(BJ)": 10.1, "rev-vdW-DF2": 10.8, "RPBE": 11.1, "ωB97M-V on a cluster": 9.2}, "spread_in_decades": 1.6}]}, {"of": "Backwards from the path's end over the saddle.", "rates": [{"celsius": 400, "log10_per_second": {"r²SCAN+rVV10": 3.3, "CCSD(T) on a cluster": 1.4, "HSE06-D3(BJ)": 3.2, "rev-vdW-DF2": 3.8, "RPBE": 4.0, "ωB97M-V on a cluster": 0.8}, "spread_in_decades": 3.0}, {"celsius": 600, "log10_per_second": {"r²SCAN+rVV10": 5.5, "CCSD(T) on a cluster": 4.1, "HSE06-D3(BJ)": 5.4, "rev-vdW-DF2": 5.9, "RPBE": 6.1, "ωB97M-V on a cluster": 3.6}, "spread_in_decades": 2.3}, {"celsius": 800, "log10_per_second": {"r²SCAN+rVV10": 6.9, "CCSD(T) on a cluster": 5.8, "HSE06-D3(BJ)": 6.8, "rev-vdW-DF2": 7.2, "RPBE": 7.4, "ωB97M-V on a cluster": 5.4}, "spread_in_decades": 1.8}, {"celsius": 1000, "log10_per_second": {"r²SCAN+rVV10": 7.9, "CCSD(T) on a cluster": 6.9, "HSE06-D3(BJ)": 7.8, "rev-vdW-DF2": 8.2, "RPBE": 8.3, "ωB97M-V on a cluster": 6.6}, "spread_in_decades": 1.6}]}]}, "notes": ["HSE06-D3(BJ)'s values, and those on a cluster that build on them, are less sure, since the program warned of the saddle (dispersion reference change)."], "states": {"about": "All of these are r²SCAN+rVV10's, unless a key names another method. An atom's number is its place in the cell, and a bonded neighbour is any atom within about 1.3 times the sum of the covalent radii, which at a saddle can be a mere contact. Energies count from the surface before the step, with any arriving gas far away. An imaginary wavenumber is from DFT's curvature along a direction that the optimiser's model gave, so its size is a lower limit. Stiff vibrations are the harmonic ones above 1300 cm⁻¹, of the atoms around the reacting bonds alone. Bader's charges are left out where their basins were doubtful, and on a slab with covalent bonds between like atoms, where their signs can mislead. Löwdin's are on another scale, and are too positive by the electrons that their orbitals miss, as their mean shows. A slab's gap and edges are those of the whole thin slab at its k-points, surface states and underside included, so they aren't the material's own. Those points omit Γ, so they can overstate even the slab's gap, and serve only to compare states. Where a molecule has no bound empty level, its LUMO is a state of its box. The dipole is the whole cell's, and is positive where its positive end is on top.", "in_order": [{"state": "the surface before the step", "is": "a minimum", "stiff_vibrations_per_cm": [2136, 2160], "bonded_neighbours_Å": {"Si2": "Si5 2.28, Si4 2.37, Si14 2.41", "Si5": "Si2 2.28, Si17 2.32, Si3 2.34"}, "loewdin_charges_e": {"Si2": -0.14, "Si5": 0.22, "mean of all atoms": 0.04}, "gap_eV": {"r²SCAN+rVV10": 1.0, "HSE06-D3(BJ)": 1.41}, "band_edges_from_the_vacuum_eV": {"r²SCAN+rVV10": {"highest_filled": -5.14, "lowest_empty": -4.15}, "HSE06-D3(BJ)": {"highest_filled": -5.35, "lowest_empty": -3.94}}, "dipole_e_Å": -0.07}, {"state": "the arriving gas", "is": "a molecule of PC₄H₁₁", "lengths_Å": {"P83–H97": 1.42}, "stiff_vibrations_per_cm": [2367, 2375], "bonded_neighbours_Å": {"P83": "H98 1.42, H97 1.42, C84 1.88", "H97": "P83 1.42"}, "loewdin_charges_e": {"P83": 0.2, "H97": 0.01, "mean of all atoms": 0.03}, "homo_lumo_gap_eV": {"r²SCAN+rVV10": 5.8, "HSE06-D3(BJ)": 6.06}}, {"state": "the adsorbed complex", "is": "a minimum off the path, the lowest that was found with the gas whole, which may lie at another site", "energy_eV": -1.57, "lengths_Å": {"P83–H97": 1.41, "P83–Si5": 2.3, "P83–Si3": 3.46}, "stiff_vibrations_per_cm": [2104, 2141, 2431, 2451], "bonded_neighbours_Å": {"Si3": "H74 1.50, Si15 2.34, Si6 2.35, Si5 2.37", "Si5": "P83 2.30, Si2 2.35, Si3 2.37, Si17 2.38", "P83": "H98 1.41, H97 1.41, C84 1.85, Si5 2.30", "H97": "P83 1.41"}, "loewdin_charges_e": {"Si3": 0.12, "Si5": 0.1, "P83": 0.6, "H97": 0.04, "mean of all atoms": 0.04}, "gap_eV": {"r²SCAN+rVV10": 1.69, "HSE06-D3(BJ)": 2.11}, "dipole_e_Å": 0.71, "other_bonds_since_the_reactants": "Si5–P83 formed"}, {"state": "the path's start", "is": "a minimum", "energy_eV": -1.32, "lengths_Å": {"P83–Si2": 2.35, "H97–Si5": 3.08, "P83–H97": 1.41}}, {"state": "the saddle", "is": "a saddle", "energy_eV": -0.85, "lengths_Å": {"P83–Si2": 2.29, "H97–Si5": 1.94, "P83–H97": 1.62}, "angles_deg": {"H97–P83–Si2": 81, "P83–H97–Si5": 114}, "imaginary_wavenumber_per_cm": 807, "stiff_vibrations_per_cm": [1379, 2111, 2131, 2434], "bonded_neighbours_Å": {"Si2": "P83 2.29, Si14 2.34, Si4 2.35, Si5 2.37", "Si5": "Si17 2.35, Si3 2.36, Si2 2.37", "P83": "H98 1.41, H97 1.62, C84 1.89, Si2 2.29", "H97": "P83 1.62"}, "loewdin_charges_e": {"Si2": 0.1, "Si5": -0.17, "P83": 0.38, "H97": 0.05, "mean of all atoms": 0.04}, "gap_eV": {"r²SCAN+rVV10": 1.77, "HSE06-D3(BJ)": 2.17}, "dipole_e_Å": 0.52}, {"state": "the path's end", "is": "a minimum", "energy_eV": -2.19, "lengths_Å": {"P83–Si2": 2.28, "H97–Si5": 1.49, "P83–H97": 3.2}, "stiff_vibrations_per_cm": [2145, 2145, 2159, 2385], "bonded_neighbours_Å": {"Si2": "P83 2.28, Si4 2.35, Si5 2.36, Si14 2.40", "Si5": "H97 1.49, Si17 2.33, Si3 2.35, Si2 2.36", "P83": "H98 1.42, C84 1.89, Si2 2.28", "H97": "Si5 1.49"}, "loewdin_charges_e": {"Si2": 0.09, "Si5": 0.14, "P83": 0.15, "H97": -0.05, "mean of all atoms": 0.04}, "gap_eV": {"r²SCAN+rVV10": 2.05, "HSE06-D3(BJ)": 2.49}, "dipole_e_Å": 0.19}]}, "structures": {"about": "Positions in Å of the reacting groups and the atoms that hold them, with the vacuum along +z. The slab is periodic in its plane, so two bonded atoms may be printed a cell apart. The minima and saddles are r²SCAN+rVV10's.", "the path's start": "Si2 3.98 1.55 14.76; Si3 7.60 1.44 14.85; Si4 1.93 2.71 14.87; Si5 5.82 2.98 15.13; Si14 3.86 -0.03 13.01; Si17 5.76 4.04 13.02; P83 4.23 0.95 17.02; C84 3.45 -0.07 18.38; C85 3.85 -1.54 18.25; H86 3.37 -2.11 19.06; H87 3.54 -1.98 17.31; H88 4.93 -1.67 18.35; C89 4.00 0.50 19.69; H90 3.60 -0.09 20.52; H91 5.09 0.44 19.74; H92 3.70 1.54 19.84; C93 1.94 0.10 18.32; H94 1.48 -0.41 19.17; H95 1.65 1.16 18.37; H96 1.51 -0.32 17.41; H97 4.09 2.24 17.56; H98 5.60 0.72 17.22", "the saddle": "Si2 3.90 1.45 14.78; Si3 7.63 1.42 14.85; Si4 1.92 2.71 14.87; Si5 5.77 2.87 15.02; Si14 3.85 -0.06 12.99; Si17 5.77 4.08 13.01; P83 4.37 1.10 17.00; C84 3.49 0.23 18.42; C85 3.83 -1.26 18.42; H86 3.31 -1.75 19.24; H87 3.53 -1.74 17.49; H88 4.90 -1.42 18.55; C89 4.01 0.89 19.70; H90 3.55 0.40 20.56; H91 5.10 0.78 19.80; H92 3.77 1.95 19.74; C93 1.99 0.45 18.28; H94 1.48 0.04 19.15; H95 1.74 1.51 18.22; H96 1.60 -0.04 17.39; H97 5.08 2.55 16.81; H98 5.60 0.41 16.98", "the path's end": "Si2 3.87 1.39 15.04; Si3 7.69 1.39 14.86; Si4 1.92 2.71 14.91; Si5 5.77 2.76 14.84; Si14 3.85 0.00 13.08; Si17 5.77 4.09 12.93; P83 4.36 1.15 17.25; C84 3.42 -0.04 18.38; C85 3.81 -1.51 18.18; H86 3.23 -2.14 18.87; H87 3.61 -1.84 17.17; H88 4.86 -1.67 18.39; C89 3.84 0.39 19.80; H90 3.36 -0.26 20.53; H91 4.92 0.32 19.94; H92 3.54 1.42 20.00; C93 1.93 0.17 18.20; H94 1.37 -0.39 18.96; H95 1.66 1.23 18.31; H96 1.59 -0.17 17.23; H97 5.84 3.69 16.01; H98 5.56 0.41 17.09"}, "run_times": ["relaxations with the learned potential PET-MAD and D3(BJ) (82 atoms): 29 s on 8 vCPUs (AMD EPYC).", "search for the step's paths with the learned potential PET-MAD and D3(BJ) (98 atoms): 2,592 s on 16 vCPUs (AMD EPYC).", "r²SCAN+rVV10 relaxation in our DFT code, with the learned potential PET-MAD choosing the steps, 7 runs (82 to 98 atoms): 37 to 136 s each on 16 vCPUs (AMD EPYC, Intel Xeon).", "r²SCAN+rVV10 single point in our DFT code, with a search for lower electronic states, 10 runs (82 to 98 atoms): 59 to 220 s each on 16 vCPUs (AMD EPYC, AMD EPYC 9755).", "r²SCAN+rVV10 relaxation of a molecule in our DFT code, with the learned potential PET-MAD choosing the steps (16 atoms): 19 s on 8 vCPUs (AMD EPYC).", "r²SCAN+rVV10 single point of a molecule in our DFT code, with a search for lower electronic states (16 atoms): 26 s on 8 vCPUs (AMD EPYC).", "r²SCAN+rVV10 search for saddles and their ends in our DFT code, with the learned potential PET-MAD choosing the steps (98 atoms): 691 s on 16 vCPUs (AMD EPYC).", "search for the lowest product with the learned potential PET-MAD and D3(BJ) (98 atoms): 470 s on 16 vCPUs (AMD EPYC).", "rev-vdW-DF2 single point in our DFT code, with a search for lower electronic states, 2 runs (82 to 98 atoms): 45 to 95 s each on 16 vCPUs (AMD EPYC, AMD EPYC 9755).", "RPBE single point in our DFT code, with a search for lower electronic states, 2 runs (82 to 98 atoms): 38 to 78 s each on 16 vCPUs (AMD EPYC, AMD EPYC 9755).", "HSE06-D3(BJ) single point in our DFT code, with a search for lower electronic states (98 atoms): 20 s on one H100.", "ωB97M-V single point in our DFT code, with a search for lower electronic states (98 atoms): 44 s on one H100.", "rev-vdW-DF2 single point of a molecule in our DFT code, with a search for lower electronic states (16 atoms): 16 s on 8 vCPUs (AMD EPYC).", "RPBE single point of a molecule in our DFT code, with a search for lower electronic states (16 atoms): 11 s on 8 vCPUs (AMD EPYC).", "HSE06-D3(BJ) single point of a molecule in our DFT code, with a search for lower electronic states (16 atoms): 23 s on 8 vCPUs (AMD EPYC).", "HSE06-D3(BJ) single point in our DFT code, with a search for lower electronic states (82 atoms): 13 s on one H200.", "rev-vdW-DF2 single points on 3 structures in our DFT code, with a search for lower electronic states (98 atoms): 229 s on 16 vCPUs (AMD EPYC).", "RPBE single points on 3 structures in our DFT code, with a search for lower electronic states (98 atoms): 147 s on 16 vCPUs (AMD EPYC).", "HSE06-D3(BJ) single points on 3 structures in our DFT code, with a search for lower electronic states (98 atoms): 45 s on one H200.", "r²SCAN+rVV10 force constants by finite differences in our DFT code, 4 runs (82 to 98 atoms): 237 to 843 s each on 16 vCPUs (AMD EPYC, Intel Xeon).", "r²SCAN+rVV10 force constants by finite differences in our DFT code (16 atoms): 73 s on 8 vCPUs (AMD EPYC).", "single points of a molecule or a capped cluster in HSE06-D3(BJ), ωB97M-V, r²SCAN+rVV10, in a triple-zeta basis, in our DFT code, 5 runs (16 to 34 atoms): 10 to 64 s each on 8 vCPUs (AMD EPYC).", "CCSD(T) of a molecule or a capped cluster in a triple-zeta basis, with MP2 in a quadruple-zeta one, in our DFT code (18 atoms): 57 s on 16 vCPUs (AMD EPYC).", "CCSD(T) of a molecule or a capped cluster in a triple-zeta basis, with MP2 in a quadruple-zeta one, in our DFT code (16 atoms): 80 s on 8 vCPUs (AMD EPYC).", "CCSD(T) of a molecule or a capped cluster in a triple-zeta basis, with MP2 in a quadruple-zeta one, in our DFT code, 3 runs (34 atoms): 369 to 550 s each on 32 vCPUs (AMD EPYC, Intel Xeon)."]}